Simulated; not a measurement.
{"formula": "MnO", "space_group": "Fm-3m", "property": "each d shell's own U and V, and the gap and moments with them", "method": {"name": "linear response for U and V, starting from the crystal as relaxed in r²SCAN+U (U = 1.7 eV on Mn)", "program": "dft", "settings": {"element": "Mn"}, "run_in": "PBEsol+U+V", "as_run": ["The DFT code calculated U and V by linear response in PBEsol, in the ground state's magnetic order and with no atom moved, and repeated that until they were self-consistent."], "by_quantity": ["band gap, spin moment of Mn: PBEsol with its own U and V"], "in_general": "U, the repulsion within a d shell, and V, that with the ligands' p shells, come from their occupations' response to shifted levels, self-consistently in PBEsol, on the ground state's structure and magnetic order. A U belongs to its functional and orbitals, here the 2+ ions'. Gaps missed measured ones by 0.7 eV on average. A 3d oxide's valence top can be falsely O p, as in LiCoO₂. The DFT code calculates the states, their responses and each U and V. Our own scripts take means, gaps and orbitals' shares from its outputs, and the middle of any V that it gives only as a range.", "caveats": ["U and V are calculated, but the orbitals on which they act were chosen here partly for giving gaps nearer to some measured ones, perhaps including this crystal's."]}, "notes": ["The DFT code calculated U and V by linear response in PBEsol, in the ground state's magnetic order and with no atom moved, and repeated that until they were self-consistent."], "structure": {"cell": {"a": 4.442}, "sites": [["Mn", "4a", 0, 0, 0], ["O", "4b", 0.5, 0.5, 0.5]], "relaxed_in": "r²SCAN+U (U = 1.7 eV on Mn)", "starting_structure": "a measured one from the Crystallography Open Database"}, "values": {"mean_U_by_linear_response_in_eV": 5.86, "mean_V_to_the_ligands_by_linear_response_in_eV": 0.59, "band_gap_by_PBEsol+U+V_in_eV": 1.92, "largest_moment_of_an_atom_by_PBEsol+U+V_in_μB": 4.26, "d_share_of_the_valence-band_top_by_PBEsol+U+V_in_%": 28}, "notes_on_the_results": {"notes": ["U: Mn 5.86 eV. V: Mn–O 0.59 eV at 2.22 Å.", "Raising the d levels of one Mn atom drives electrons out of its shell at 0.0512 per eV with the potential held, and at 0.0395 once the other electrons have responded. U is roughly the difference of those two rates' reciprocals.", "Occupations of the natural d orbitals, out of 1: Mn, 5.20 electrons, majority 0.99 × 5 and minority 0.08 × 2, 0.02 × 3.", "Band gap: U and V give 1.92 eV, the same U alone gives 1.92 eV, and plain PBEsol gives 0.73 eV.", "Moments within atomic spheres, with U and V, with the same U alone and with neither, in turn: Mn 4.26, 4.28 and 4.04 μB.", "Within 0.3 eV of the k-mesh's band edges, the valence band is 70% O p and 28% Mn d, and the conduction band almost wholly of other orbitals than Mn d and O p. Here d is counted on the 2+ ions' orbitals, and the other orbitals are all the rest, such as s bands and the other cations' empty shells. So large a U sinks the filled d levels too far: the top came out mostly O p even in oxides whose real top is a 3d shell's, such as LiCoO₂, so this can't show whether the real top is d or p."]}, "run_times": {"this_calculation": ["PBEsol+U+V self-consistent Hubbard parameters by DFPT with ground states and bands (4 atoms, 32 k-points, 16-point q-mesh, spin-polarised): 35 s on 4 vCPUs (Intel Xeon)."]}}